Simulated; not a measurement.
{"title": "A matched pair for the selective deposition of HfO₂: HfCl₄, with AcOH as the inhibitor, on Cu(111) and on SiO₂", "precursor": "HfCl₄ [hafnium tetrachloride]", "inhibitor": "AcOH [acetic acid]", "co-reactant": "H₂O [water]", "series": ["Selective deposition: HfCl₄ [hafnium tetrachloride], after AcOH [acetic acid], on two surfaces. The first is each member in turn, and the second is amorphous SiO₂ with 4.1 OH per nm²", "Selective deposition: each precursor, after AcOH [acetic acid], on two surfaces. The first is bare Cu(111), and the second is amorphous SiO₂ with 4.1 OH per nm²", "Selective deposition: HfCl₄ [hafnium tetrachloride], after each inhibitor, on two surfaces. The first is bare Cu(111), and the second is amorphous SiO₂ with 4.1 OH per nm²", "Selective deposition: HfCl₄ [hafnium tetrachloride], after AcOH [acetic acid], on two surfaces. The first is bare Cu(111), and the second is each member in turn"], "method": "Plane-wave PAW DFT, on periodic slabs. Learned potentials quenched any glass and proposed the poses and paths, and r²SCAN+rVV10 refined the lowest, so it gives the structures, bond lengths and charges. The other functionals' energies are single points on those structures, with hybrids only where the slab has a gap. A lower pose or path may exist, and only a few sorts of first reaction were searched. On a layer those were up to three sorts at what is left of the surface, and one attack on the inhibitor.", "known_errors": "Such calculations failed our test of whether they predict a measured selectivity. A kinetic rule, which we fixed beforehand, turned their energies into a call of growth on one surface, on the other, or with no selectivity. It was right for 22 of 50 published cases (44%), where always saying “no selectivity” is right for 25. Of the 25 selective cases it got 6 and had 3 backwards, and it called 9 of the other 25 selective. Where all the functionals agreed it was right for 19 of 38. On 24 further cases it got 11, as does that same guess. This tests the slabs, the energies and that rule together, and says nothing of any one energy's accuracy. The simpler comparisons of rates that are given here weren't tested themselves, and neither they nor the methods' agreement should be read as a forecast of whether or where a film grows. Each surface is one small, ideal patch, which is taken to stay as it is. A rate is that of the most reactive site that was found, however scarce, so a face with few such sites can seem as reactive as one with many. Steps, grain boundaries, dirt, later reactions, the precursor's decomposition in the gas and the growth of nuclei are left out, so a ratio of first steps' rates isn't a film's selectivity. This method's transition states missed our check against measurements: r²SCAN+rVV10 put 18 of 19, mostly of small molecules on silicon and metals, lower against the gas than experiments do, and was off by 0.38 eV on average (76% of their mean size, or 3.7 decades in a rate at 250 °C), and rev-vdW-DF2 by 0.30 eV (59%). A second check judged r²SCAN+rVV10's mean errors by pass marks that we fixed beforehand. Its measurements are mostly of small molecules, and its desorptions mostly of weakly bound ones, near 200 K. The 55 free-energy barriers to desorption from metals were 22% off, mostly too high, which passes, but is no better than guessing one value for all (rev-vdW-DF2 was 30% off, mostly too low, and misses). Without Au and Ag r²SCAN+rVV10's error is 32%, which would miss. The 31 on bare oxides and graphite were 18% off, which passes (rev-vdW-DF2 was 29% off, and misses). The 20 prefactors of desorption were 1.5 decades off, mostly too high, which only just passes, but is no better than guessing one value for all. The 16 free-energy barriers to a first reaction on metals were 26% off, mostly too low, which misses (rev-vdW-DF2 was 26% off, mostly too low, and misses). The 14 free-energy barriers to a layer's decomposition on metals were 51% off, mostly too high, which misses, and is no better than guessing one value for all (rev-vdW-DF2 was 50% off, and misses). The worst was four times too high, in a perfect layer that left its fragments no free site, and 3 more layers gave no value. The 10 chances that a precursor reacts at a collision were 4.2 decades off, too high in 8, which misses, and is no better than guessing one value for all (rev-vdW-DF2 was 4.0 decades off, too high in 8, and misses). About half of those references are our estimates from the dose that saturates a face, whereas the calculation is for its best site. The 12 chances that H₂ or CH₄ reacts at a collision with a metal were 1.6 decades off, too high in 12, which passes (rev-vdW-DF2 was 1.0 decades off, too high in 10, and passes). The 43 full layers' densities were 27% off, which misses. On metals the outcome was right for 42 of 43 molecules that react on heating, and 18 of 27 that leave whole, which misses. Another 5 of its slowest cases hadn't ended. No rate was checked for a precursor of Mo, Ru or Hf, on a native oxide, or for any precursor on a layer. The SiO₂ slab isn't in its lowest form. The values here count from the slab as it was prepared, unless they say otherwise.", "definitions": "Energies are electronic ones, in eV, with no zero-point term. A binding energy, a top and a reaction energy count from the surface and the molecule apart, and are negative where they lie lower. A reaction's top is its highest saddle, or what stands in for one, and its products may lie higher still. Its barrier is that top above the whole molecule's bound state, as it's given. No barrier was searched between that state and the gas or a path's start, so the desorption barrier is taken as the binding's size. A reaction's values are those of the site where its path was followed, and its product may lie lower at another. A table of the fastest reaction's rates takes each method's own fastest at each temperature. But on a layer each reaction's way in from the gas was followed too, and gives the top where it's the harder step. A layer's loss counts from the intact layer, with any co-reactant apart. It's that of one of the better-held molecules, so a weaker one may go sooner, and the last ones later. A method that has no value for it is given r²SCAN+rVV10's in the fates. Those and the uptakes are a freshly dosed layer's, before any co-reactant. A star marks what is bound to the surface, and ·H a molecule or ligand that has taken up a hydrogen.", "rates": {"about": "Rates are by transition-state theory, from each named method's energies on r²SCAN+rVV10's structures, with a value for each temperature. The spread is the range of the methods' logarithms. rev-vdW-DF2 and optB88-vdW are close kin, so their agreement shows little. Gases are ideal, with their translation, rigid rotation, symmetry number and spin. Calculated vibrations are r²SCAN+rVV10's harmonic ones, of the whole molecule and of the surface's light atoms that it engages. A small imaginary one counts as real, and any under 50 cm⁻¹ is raised to that. Vibrations from the clean face are r²SCAN+rVV10's harmonic ones for the same sort of state without the inhibitor, so they leave out any entropy that crowding takes. Estimated vibrations come from a rule of ours, which turns a gas's rigid motions into soft vibrations and is fitted to calculated ones, so their prefactors are only typical ones. On 919 calculated states, most of them outside that fit, it misses the free energy's thermal part by 12% on average (about 13-fold in a rate at 280 °C), and by far more with bulky ligands, so it's shifted to match a like calculated state where there is one. Every site is taken to cover 0.2 nm², to match the calculated one, to ignore its neighbours and to trap each molecule that strikes it while it's empty. Desorption follows from that by detailed balance. “At once” marks a constant over kT/h, about 10¹³ s⁻¹, where this theory fails and no spread is given. A reaction's rate is how fast an unreacted site is converted for good, if that were its only reaction. A product can fall back until its by-product leaves, or until a further step uses it up, which is assumed to take a second. Only the time that a site spends unreacted is counted, so a rate can exceed that step's. A layer's group that leaves as a molecule counts as lost only once it's in the gas. An H atom that splits off an arriving molecule on a metal is assumed not to return. The rate includes the wait for a molecule, so it can't exceed the collisions, and methods that all reach that limit may still differ on the barrier. Tunnelling, other conformers and a weakly bound molecule's free gliding are left out, so the spread isn't the whole error. These are single steps on an ideal face, and not rates of growth.", "celsius": [150, 250, 350], "pressures_Pa": {"precursor": 10, "inhibitor": 100, "co-reactant": 100}}, "surfaces": {"Cu(111)": {"is": "bare Cu(111)", "work_function_eV": {"r²SCAN+rVV10": 4.93}}, "SiO₂": {"is": "amorphous SiO₂ with 4.1 OH per nm²", "note": "This is one patch of 1.5 nm² of one glass, whose sites differ from each other and from other patches'. It has strained small rings, and hollows about 5 Å deep.", "slab's_band_edges_from_the_vacuum_eV": {"r²SCAN+rVV10": {"highest_filled": -8.15, "lowest_empty": -1.93}, "HSE06-D3(BJ)": {"highest_filled": -9.09, "lowest_empty": -1.75}}}}, "precursor_on_the_clean_surfaces": {"Cu(111)": {"cell": "0.88 nm², 64 atoms before the gas, 4×4 k-points and 510 eV", "whole_molecule": {"held_by": "4 bonds between its Hf and the face's Cu and 3 bonds between its Cl and the face's Cu", "shortest_distances_Å": {"its Hf to the face's Cu": 2.51, "its Cl to the face's Cu": 2.43}, "its_most_stretched_bond": "Hf–Cl, by 8%", "bader_charge_of_the_bound_molecule_e": -0.3, "binding_energy_eV": {"r²SCAN+rVV10": -1.24, "rev-vdW-DF2": -0.72, "optB88-vdW": -0.78, "spread": "0.52 eV (42%)"}, "vibrations": "calculated", "desorption": {"log10_prefactor_per_second_at_250_C": 16.5, "log10_rate_constant_per_second": {"r²SCAN+rVV10": [3.0, 5.6, 7.4], "rev-vdW-DF2": [9.2, 10.6, 11.6], "optB88-vdW": [8.5, 10.1, 11.1], "spread": [6.2, 5.0, 4.2]}}}, "fastest_reaction_by_r²SCAN+rVV10_at_250_C": {"equation": "HfCl₄ → HfCl₃* + Cl*", "doubts": ["Some of these results are doubtful; see the notes after them."], "sort": "scission of its Hf–Cl bond", "lengths_at_its_top_Å": {"Hf–Cl, parting": 2.95}, "bader_charge_of_the_gas's_atoms_at_its_end_e": -0.21, "reaction_energy_eV": {"r²SCAN+rVV10": -1.19, "rev-vdW-DF2": -0.71, "optB88-vdW": -0.77, "spread": "0.48 eV (40%)"}, "vibrations": "calculated", "log10_prefactor_per_second_at_250_C": 12.8, "notes_on_the_results": {"doubts": ["By r²SCAN+rVV10 at 250 °C its product mostly falls back, so its rate rests on the assumed further step, and would be higher if that is quicker, as when its parts move apart on the metal or one of them desorbs."]}}}, "SiO₂": {"cell": "1.45 nm², 101 atoms before the gas, 1×1 k-points and 540 eV", "whole_molecule": {"held_by": "2 bonds between its Hf and the face's O and 2 hydrogen bonds between its Cl and the face's H", "shortest_distances_Å": {"its Hf to the face's O": 2.32, "its Cl to the face's H": 2.36}, "its_most_stretched_bond": "Hf–Cl, by 6%", "bader_charge_of_the_bound_molecule_e": -0.04, "binding_energy_eV": {"r²SCAN+rVV10": -1.32, "rev-vdW-DF2": -1.03, "optB88-vdW": -1.28, "HSE06-D3(BJ)": -1.36, "ωB97M-V": -1.44, "spread": "0.41 eV (31%)"}, "vibrations": "calculated", "desorption": {"log10_prefactor_per_second_at_250_C": 17.4, "log10_rate_constant_per_second": {"r²SCAN+rVV10": [3.0, 5.7, 7.6], "rev-vdW-DF2": [6.4, 8.5, 9.9], "optB88-vdW": [3.5, 6.2, 8.0], "HSE06-D3(BJ)": [2.5, 5.4, 7.3], "ωB97M-V": [1.6, 4.6, 6.7], "spread": [4.8, 3.9, 3.2]}}}, "fastest_reaction_by_r²SCAN+rVV10_at_250_C": {"equation": "O–H* + HfCl₄ → O–HfCl₃* + HCl", "sort": "exchange of its Cl with the face's O–H", "lengths_at_its_top_Å": {"O–H, parting": 1.39, "H–Cl, forming": 1.43, "Hf–O, forming": 2.1}, "reaction_energy_with_the_by_product_in_the_gas_eV": {"r²SCAN+rVV10": -0.56, "rev-vdW-DF2": -0.43, "optB88-vdW": -0.59, "HSE06-D3(BJ)": -0.66, "ωB97M-V": -0.67, "spread": "0.24 eV (43%)"}, "desorption_barrier_of_the_by_product_eV": {"r²SCAN+rVV10": 0.5, "rev-vdW-DF2": 0.4, "optB88-vdW": 0.49, "HSE06-D3(BJ)": 0.43, "ωB97M-V": 0.49, "spread": "0.10 eV (20%)"}, "vibrations": "calculated", "log10_prefactor_per_second_at_250_C": 12.5}}}, "inhibitor_on_the_clean_surfaces": {"Cu(111)": {"cell": "0.88 nm², 64 atoms before the gas, 4×4 k-points and 540 eV", "whole_molecule": {"held_by": "1 bond between its O and the face's Cu", "shortest_distances_Å": {"its O to the face's Cu": 2.08}, "bader_charge_of_the_bound_molecule_e": -0.03, "binding_energy_eV": {"r²SCAN+rVV10": -0.67, "optB88-vdW": -0.52}, "vibrations": "calculated", "desorption": {"log10_prefactor_per_second_at_250_C": 16.1, "log10_rate_constant_per_second": {"r²SCAN+rVV10": [9.0, 10.4, 11.3], "rev-vdW-DF2": [11.4, 12.3, 12.9], "optB88-vdW": [10.8, 11.8, 12.5], "spread": [2.4, 1.9, 1.6]}}}, "fastest_reaction_by_r²SCAN+rVV10_at_250_C": {"equation": "AcOH → OAc* + H*, by O–H scission", "doubts": ["Some of these results are doubtful; see the notes after them."], "sort": "scission of its O–H bond", "lengths_at_its_top_Å": {"O–H, parting": 1.51}, "bader_charge_of_the_gas's_atoms_at_its_end_e": -0.95, "reaction_energy_eV": {"r²SCAN+rVV10": -1.16, "rev-vdW-DF2": -0.72, "optB88-vdW": -0.79, "spread": "0.44 eV (38%)"}, "vibrations": "calculated", "log10_prefactor_per_second_at_250_C": 13.1, "notes_on_the_results": {"doubts": ["By r²SCAN+rVV10 at 250 °C its H could return within a second, so its rate holds only if that H is carried off."]}}, "other_reactions": [{"equation": "AcOH → C₂H₃O₂* + H*, by C–H scission", "r²SCAN+rVV10": {"reaction_energy_eV": -0.23}}]}, "SiO₂": {"cell": "1.45 nm², 101 atoms before the gas, 1×1 k-points and 540 eV", "whole_molecule": {"held_by": "2 hydrogen bonds between its O and the face's H and 1 hydrogen bond between its H and the face's O", "shortest_distances_Å": {"its O to the face's H": 1.74, "its H to the face's O": 1.82}, "bader_charge_of_the_bound_molecule_e": 0.03, "binding_energy_eV": {"r²SCAN+rVV10": -1.1, "rev-vdW-DF2": -1.05, "optB88-vdW": -1.18, "HSE06-D3(BJ)": -1.12, "ωB97M-V": -1.06, "spread": "0.13 eV (12%)"}, "vibrations": "calculated", "desorption": {"log10_prefactor_per_second_at_250_C": 17.8, "log10_rate_constant_per_second": {"r²SCAN+rVV10": [5.9, 8.2, 9.7], "rev-vdW-DF2": [6.5, 8.7, 10.1], "optB88-vdW": [4.9, 7.4, 9.0], "HSE06-D3(BJ)": [5.7, 8.0, 9.6], "ωB97M-V": [6.4, 8.6, 10.0], "spread": [1.6, 1.3, 1.1]}}}, "fastest_reaction_by_r²SCAN+rVV10_at_250_C": {"equation": "OH* + AcOH → OAc* + H₂O", "sort": "condensation of its O–H with the face's O–H group", "lengths_at_its_top_Å": {"O–H, parting": 1.17, "Si–O, parting": 1.78, "H–O, forming": 1.22, "Si–O, forming": 1.84}, "reaction_energy_with_the_by_product_in_the_gas_eV": {"r²SCAN+rVV10": 0.02, "rev-vdW-DF2": 0.08, "optB88-vdW": -0.01, "HSE06-D3(BJ)": 0.03, "ωB97M-V": -0.02, "spread": "0.10 eV"}, "the_same_with_the_product_settled_to_a_lower_form_which_the_rates_do_not_use_eV": {"r²SCAN+rVV10": -0.14, "rev-vdW-DF2": -0.14, "optB88-vdW": -0.2, "HSE06-D3(BJ)": -0.17, "ωB97M-V": -0.16, "spread": "0.06 eV (43%)"}, "desorption_barrier_of_the_by_product_eV": {"r²SCAN+rVV10": 0.55, "rev-vdW-DF2": 0.53, "optB88-vdW": 0.59, "HSE06-D3(BJ)": 0.54, "ωB97M-V": 0.48, "spread": "0.11 eV (20%)"}, "vibrations": "calculated", "log10_prefactor_per_second_at_250_C": 12.2}, "other_reactions": [{"equation": "AcOH → OAc* + H*, by O–H scission, opening one of the face's Si–O bonds", "doubts": ["Its top is the highest structure on the lowest way through all that DFT's search calculated, and may be no true saddle.", "Some of these results are doubtful; see the notes after them."], "r²SCAN+rVV10": {"reaction_energy_eV": -0.92}, "notes_on_the_results": {"doubts": ["At 250 °C its product mostly falls back.", "Its top has no imaginary vibration among the atoms that were moved, so it's very flat, or needs more of the face to move."]}}]}}, "inhibitor_layers": {"Cu(111)": {"form": "a layer of C₂H₃O₂ from AcOH, held by O–Cu bonds (AcOH → C₂H₃O₂* + ½ H₂)", "molecules_in_the_cell": 10, "molecules_per_nm2": 6.7, "height_Å": 4.5, "bonds_to_the_face": {"O–Cu": {"for_each_molecule": 2.2, "mean_Å": 2.01}}, "share_of_the_face_hidden_from_above": 0.97, "widest_opening_from_above_Å": 0.6, "widest_opening_with_one_missing_Å": 2.1, "energy_of_adding_the_first_eV": {"r²SCAN+rVV10": -0.81, "rev-vdW-DF2": -0.52, "optB88-vdW": -0.62, "spread": "0.29 eV (36%)"}, "loss_by_heat": {"equation": "C₂H₃O₂* → C₂H₃O* + O*", "doubts": ["An acid's layer on a metal may also decompose by C–H scission, which wasn't searched, and so may go far sooner than this.", "Some of these results are doubtful; see the notes after them."], "reaction_energy_eV": {"r²SCAN+rVV10": 2.23, "rev-vdW-DF2": 2.28, "optB88-vdW": 2.32, "spread": "0.09 eV (4%)"}, "vibrations": "calculated and estimated", "log10_rate_of_crossing_its_top_per_molecule_per_second": {"r²SCAN+rVV10": [-14.0, -8.8, -5.3], "rev-vdW-DF2": [-14.0, -8.8, -5.3], "optB88-vdW": [-14.5, -9.2, -5.6], "spread": [0.5, 0.4, 0.3]}, "notes_on_the_results": {"doubts": ["By r²SCAN+rVV10 at 250 °C its product mostly falls back, so its rate of crossing is an upper limit on its decomposing by this path.", "In C₂H₃O₂* → C₂H₃O* + O* nothing was followed to the gas. Its products lie where the path ended, which may be far above their lowest places. So the molecule may decompose nearly as fast as it crosses that top.", "At the top of C₂H₃O₂* → CH₃* + CO₂ one of the face's Cu atoms is pulled 3.0 Å out of it. The top's energy includes that, so it isn't the reaction's on a flat face."]}}, "loss_by_H₂O": {"equation": "C₂H₃O₂* + H₂O → AcOH + OH*", "doubts": ["Some of these results are doubtful; see the notes after them."], "reaction_energy_with_the_by_product_in_the_gas_eV": {"r²SCAN+rVV10": 0.68, "rev-vdW-DF2": 0.58, "optB88-vdW": 0.72, "spread": "0.14 eV (21%)"}, "vibrations": "calculated", "log10_rate_per_molecule_per_second": {"r²SCAN+rVV10": [-0.4, 0.9, 1.3], "rev-vdW-DF2": [-1.0, -0.6, -0.3], "optB88-vdW": [-1.1, -0.4, -0.1], "spread": [0.7, 1.5, 1.6]}, "notes_on_the_results": {"doubts": ["This is of H₂O's binding. The face has rearranged under the bound molecule, in that 2 of its Cu–O bonds parted. The binding includes that, and no barrier to it was searched for."]}}}, "SiO₂": {"form": "a layer of C₂H₃O₂ from AcOH, held by O–Si bonds, in place of some of the face's OH (AcOH + OH* → C₂H₃O₂* + H₂O)", "molecules_in_the_cell": 5, "molecules_per_nm2": 3.4, "height_Å": 2.2, "bonds_to_the_face": {"O–Si": {"for_each_molecule": 1.0, "mean_Å": 1.65}}, "hydrogen_bonds": {"the face's O–H to its O": {"for_each_molecule": 0.2, "mean_Å": 1.73}}, "share_of_the_face_hidden_from_above": 0.6, "widest_opening_from_above_Å": 4.5, "widest_opening_with_one_missing_Å": 7.0, "face's_protons_left_in_the_cell": {"O–H": 1}, "energy_of_adding_the_first_eV": {"r²SCAN+rVV10": -0.14, "rev-vdW-DF2": -0.14, "optB88-vdW": -0.2, "HSE06-D3(BJ)": -0.17, "ωB97M-V": -0.16, "spread": "0.06 eV (43%)"}, "loss_by_heat": {"equation": "C₂H₃O₂* + H* → AcOH", "doubts": ["Some of these results are doubtful; see the notes after them."], "reaction_energy_with_the_by_product_in_the_gas_eV": {"r²SCAN+rVV10": 1.58, "rev-vdW-DF2": 1.35, "optB88-vdW": 1.54, "HSE06-D3(BJ)": 1.57, "ωB97M-V": 1.6, "spread": "0.25 eV (16%)"}, "vibrations": "calculated", "log10_rate_per_molecule_per_second": {"r²SCAN+rVV10": [0.2, 3.3, 5.2], "rev-vdW-DF2": [2.6, 4.8, 6.3], "optB88-vdW": [0.8, 3.9, 5.8], "HSE06-D3(BJ)": [0.0, 2.8, 4.6], "ωB97M-V": [0.0, 3.3, 5.2], "spread": [2.6, 2.0, 1.7]}, "notes_on_the_results": {"doubts": ["The step C₂H₃O₂* + H* → AcOH uses up a cell's 1 remaining acidic H, so by itself it can take at most 1 of its 5 molecules, and only thins the layer.", "The layer is crowded, in that its weakest molecule gains 0.3 eV less than a lone one in r²SCAN+rVV10. Any one molecule's loss can relieve that, so a fast loss may only thin the layer."]}}, "loss_by_H₂O": {"equation": "C₂H₃O₂* + H₂O → AcOH + OH*", "doubts": ["Some of these results are doubtful; see the notes after them."], "reaction_energy_with_the_by_product_in_the_gas_eV": {"r²SCAN+rVV10": 0.1, "rev-vdW-DF2": 0.1, "optB88-vdW": 0.23, "HSE06-D3(BJ)": 0.15, "ωB97M-V": 0.18, "spread": "0.13 eV (130%)"}, "vibrations": "calculated", "log10_rate_per_molecule_per_second": {"r²SCAN+rVV10": [2.2, 2.0, 1.9], "rev-vdW-DF2": [1.5, 1.4, 1.3], "optB88-vdW": [1.3, 1.3, 1.2], "HSE06-D3(BJ)": [0.7, 0.7, 0.8], "ωB97M-V": [-0.1, 0.1, 0.3], "spread": [2.3, 1.9, 1.6]}, "notes_on_the_results": {"doubts": ["One of its bonds parts where no saddle was located, so its saddle is that of another stage.", "The layer is crowded, in that its weakest molecule gains 0.3 eV less than a lone one in r²SCAN+rVV10. Any one molecule's loss can relieve that, so a fast loss may only thin the layer."]}}}}, "precursor_on_a_full_layer": {"Cu(111)": {"cell": "1.48 nm², with 178 atoms in the slab and its layer, 2×2 k-points and a cutoff of 540 eV", "doubts": ["Some of these results are doubtful; see the notes after them."], "whole_molecule": {"held_by": "bonding of its Hf to an inhibitor's O", "shortest_distances_Å": {"its Hf to an inhibitor's O": 2.02}, "height_of_its_Hf_above_the_undisturbed_layer's_highest_heavy_atom_Å": 2.2, "bader_charge_of_the_bound_molecule_e": -0.16, "binding_energy_eV": {"r²SCAN+rVV10": -1.05, "rev-vdW-DF2": -0.76, "optB88-vdW": -0.94, "spread": "0.29 eV (28%)"}, "vibrations": "estimated", "desorption": {"log10_prefactor_per_second_at_250_C": 16.8, "log10_rate_constant_per_second": {"r²SCAN+rVV10": [5.0, 7.3, 8.8], "rev-vdW-DF2": [8.5, 10.1, 11.2], "optB88-vdW": [6.3, 8.4, 9.7], "spread": [3.5, 2.8, 2.4]}}}, "other_reactions": [{"equation": "[C₂H₃O₂]* + HfCl₄ → Cl* + [C₂H₃O₂]HfCl₃*, where the inhibitor's group is in square brackets", "r²SCAN+rVV10": {"reaction_energy_eV": -1.38}, "notes_on_the_results": {"doubts": ["At 250 °C its product mostly falls back."]}}], "notes_on_the_results": {"doubts": ["The search moved inhibitors by up to 2.6 Å across the face, and the energies include that. No barrier to those moves was calculated, so the layer may block more than this shows."]}}, "SiO₂": {"note": "These take the layer as given, though r²SCAN+rVV10 doesn't show it to stay at 150 or 250 or 350 °C.", "cell": "1.45 nm², with 126 atoms in the slab and its layer, 1×1 k-points and a cutoff of 540 eV", "whole_molecule": {"held_by": "bonding of its Hf to an inhibitor's O", "shortest_distances_Å": {"its Hf to an inhibitor's O": 2.26}, "height_of_its_Hf_above_the_undisturbed_layer's_highest_heavy_atom_Å": -0.5, "bader_charge_of_the_bound_molecule_e": -0.06, "binding_energy_eV": {"r²SCAN+rVV10": -1.36, "rev-vdW-DF2": -1.12, "optB88-vdW": -1.37, "HSE06-D3(BJ)": -1.37, "ωB97M-V": -1.45, "spread": "0.33 eV (24%)"}, "vibrations": "estimated", "desorption": {"log10_prefactor_per_second_at_250_C": 17.8, "log10_rate_constant_per_second": {"r²SCAN+rVV10": [1.6, 4.7, 6.8], "rev-vdW-DF2": [4.5, 7.1, 8.8], "optB88-vdW": [1.6, 4.7, 6.8], "HSE06-D3(BJ)": [1.5, 4.6, 6.7], "ωB97M-V": [0.6, 3.9, 6.1], "spread": [3.9, 3.2, 2.7]}}}, "fastest_reaction_by_r²SCAN+rVV10_at_250_C": {"equation": "O–H* + HfCl₄ → O–HfCl₃* + HCl", "sort": "exchange of its Cl with the face's O–H", "lengths_at_its_top_Å": {"O–H, parting": 1.53, "H–Cl, forming": 1.38, "Hf–O, forming": 2.15}, "reaction_energy_with_the_by_product_in_the_gas_eV": {"r²SCAN+rVV10": -0.24, "rev-vdW-DF2": -0.1, "optB88-vdW": -0.3, "HSE06-D3(BJ)": -0.29, "ωB97M-V": -0.39, "spread": "0.29 eV (121%)"}, "vibrations": "calculated and from the clean face and estimated", "log10_prefactor_per_second_at_250_C": 13.1, "notes_on_the_results": {"doubts": ["In DFT its products didn't keep the equation's bonds while they lay together on the surface, so only their energy apart is given."]}}, "other_reactions": [{"equation": "[C₂H₃O₂]* + HfCl₄ → Cl* + [C₂H₃O₂]HfCl₃, where the inhibitor's group is in square brackets", "doubts": ["Some of these results are doubtful; see the notes after them."], "r²SCAN+rVV10": {"reaction_energy_with_the_by_product_in_the_gas_eV": 0.09}, "notes_on_the_results": {"doubts": ["Its saddle wasn't followed down to the reactants and the products.", "Its saddle is so flat that the precursor's and the reacting atoms' vibrations show no unstable mode, so it may be only a shoulder.", "In the learned potential its products didn't keep the equation's bonds while they lay together on the surface, so only their energy apart is given.", "Other bonds changed too, or an inhibitor was pushed up, and the energies include that."]}}]}}, "precursor_on_a_layer_with_one_molecule_missing": {"Cu(111)": {"cell": "1.48 nm², with 171 atoms in the slab and its layer, 2×2 k-points and a cutoff of 540 eV", "doubts": ["Some of these results are doubtful; see the notes after them."], "not_searched": ["The products of scission of its Hf–Cl bond didn't keep their bonds as DFT relaxed them."], "whole_molecule": {"held_by": "bonding of its Hf to an inhibitor's O and bonding of its Cl to the face's Cu", "shortest_distances_Å": {"its Cl to the face's Cu": 2.35, "its Hf to an inhibitor's O": 2.06}, "height_of_its_Hf_above_the_undisturbed_layer's_highest_heavy_atom_Å": 0.4, "bader_charge_of_the_bound_molecule_e": -0.04, "binding_energy_eV": {"r²SCAN+rVV10": -2.28, "rev-vdW-DF2": -1.82, "optB88-vdW": -2.08, "spread": "0.46 eV (20%)"}, "vibrations": "estimated", "desorption": {"log10_prefactor_per_second_at_250_C": 16.8, "log10_rate_constant_per_second": {"r²SCAN+rVV10": [-9.6, -4.6, -1.1], "rev-vdW-DF2": [-4.2, -0.1, 2.6], "optB88-vdW": [-7.2, -2.6, 0.5], "spread": [5.4, 4.5, 3.7]}}}, "notes_on_the_results": {"doubts": ["The search moved inhibitors by up to 2.5 Å across the face, and the energies include that. No barrier to those moves was calculated, so the layer may block more than this shows."]}}, "SiO₂": {"note": "These take the layer as given, though r²SCAN+rVV10 doesn't show it to stay at 150 or 250 or 350 °C.", "cell": "1.45 nm², with 121 atoms in the slab and its layer, 1×1 k-points and a cutoff of 540 eV", "whole_molecule": {"held_by": "bonding of its Hf to an inhibitor's O", "shortest_distances_Å": {"its Hf to an inhibitor's O": 2.29}, "height_of_its_Hf_above_the_undisturbed_layer's_highest_heavy_atom_Å": -0.5, "bader_charge_of_the_bound_molecule_e": -0.04, "binding_energy_eV": {"r²SCAN+rVV10": -1.27, "rev-vdW-DF2": -1.01, "optB88-vdW": -1.25, "HSE06-D3(BJ)": -1.24, "ωB97M-V": -1.35, "spread": "0.34 eV (27%)"}, "vibrations": "estimated", "desorption": {"log10_prefactor_per_second_at_250_C": 17.7, "log10_rate_constant_per_second": {"r²SCAN+rVV10": [2.7, 5.5, 7.5], "rev-vdW-DF2": [5.7, 8.0, 9.6], "optB88-vdW": [2.9, 5.7, 7.6], "HSE06-D3(BJ)": [3.0, 5.8, 7.7], "ωB97M-V": [1.7, 4.8, 6.8], "spread": [4.0, 3.2, 2.8]}}}, "fastest_reaction_by_r²SCAN+rVV10_at_250_C": {"equation": "O–H* + HfCl₄ → O–HfCl₃* + HCl", "sort": "exchange of its Cl with the face's O–H", "lengths_at_its_top_Å": {"O–H, parting": 1.53, "H–Cl, forming": 1.36, "Hf–O, forming": 2.08}, "reaction_energy_with_the_by_product_in_the_gas_eV": {"rev-vdW-DF2": -0.32, "optB88-vdW": -0.49, "HSE06-D3(BJ)": -0.51, "ωB97M-V": -0.57}, "desorption_barrier_of_the_by_product_eV": {"rev-vdW-DF2": 0.23, "optB88-vdW": 0.32}, "vibrations": "calculated and from the clean face and estimated", "log10_prefactor_per_second_at_250_C": 13.1}, "other_reactions": [{"equation": "[C₂H₃O₂]* + HfCl₄ → Cl* + [C₂H₃O₂]HfCl₃, where the inhibitor's group is in square brackets", "r²SCAN+rVV10": {"reaction_energy_with_the_by_product_in_the_gas_eV": 0.06}}]}}, "comparison": {"about": "These are calculated steps on ideal slabs, and no forecast of whether or where a film grows, even where the methods agree. A rule that we built on such steps called 22 of 50 published cases of selective deposition rightly (44%), where always saying “no selectivity” gets 25. What follows comes from the same states as the rates above. The precursor's uptake is how often an empty site gains it for at least a second. Where the bound molecule stays that long, every collision is assumed to count, less any that a calculated saddle before that state turns back. Otherwise it's the collisions times the chance of its likeliest reaction that leaves its central atom there. It has a range where a product can fall back or carry that atom off, or where the whole molecule, if it ignored its neighbours, would fill most sites but leaves within a second, as the further step that uses that state up takes a second or no time. Where r²SCAN+rVV10 has a by-product leave within that second, its calculated exit is the further step, and gives no range. By our own criterion the inhibitor stays where a lone molecule takes the layer's form within 100 s at 100 Pa, and then can't return to the gas within a second. A form that loses an H to a metal, or an acidic one to a bare metallic nitride's N or a metal's adsorbed O (whose hop to the metal is assumed), stays instead unless it's over 0.2 eV uphill in free energy, with that H adsorbed or gone as H₂ at 0.1 Pa, and always where we lack the H's energy. The layer is then taken to be complete, unless heat removes one of its molecules, or takes one over the top of a scission on a metal (other than a β hydrogen's), within a second, which may only thin it, and the precursor then has no rate. Nor has it where a form that wouldn't last crosses such a top, or loses one of two fragments other than H, sooner than it returns to the gas. Otherwise, where no form stays the surface is taken to be clean, though a few molecules may still break there, and where only another form does, whose layer wasn't calculated, the precursor has no rate. A layer is full by our own cut-off on what a further molecule gains, and a missing molecule's site is as it was before the inhibitor came. Further bonds, cross-links and reactions of a molecule's leftover ligands are left out, and only a few sorts of loss were searched. A form that has given off a by-product is assumed not to return, though on a hydroxylated oxide it might, by taking a neighbouring OH's proton.", "the_inhibitor's_fate": {"Cu(111)": {"note": "These leave out a possible way of decomposing, which wasn't searched.", "r²SCAN+rVV10": ["stays", "stays", "stays"], "rev-vdW-DF2": ["stays", "stays", "stays but may not fill its layer"], "optB88-vdW": ["stays", "stays", "stays"]}, "SiO₂": {"r²SCAN+rVV10": ["is thinned by heat", "is thinned by heat", "is thinned by heat"], "rev-vdW-DF2": ["is thinned by heat", "is thinned by heat", "is thinned by heat"], "optB88-vdW": ["is thinned by heat", "is thinned by heat", "is thinned by heat"], "HSE06-D3(BJ)": ["stays", "is thinned by heat", "is thinned by heat"], "ωB97M-V": ["is thinned by heat", "is thinned by heat", "is thinned by heat"]}}, "log10_of_the_precursor's_uptake_on_Cu(111)_over_that_on_SiO₂": {"without the inhibitor": {"r²SCAN+rVV10": ["-3.0 to 0.0", "-5.5 to 0.0", "-7.1 to 0.0"], "rev-vdW-DF2": ["-8.7 to 0.1", "-9.8 to 0.4", "-10.1 to 0.9"], "optB88-vdW": ["-8.1 to 0.0", "-9.6 to 0.0", "-10.5 to 0.0"], "spread": [5.7, 4.3, 3.4]}}, "at_250_C": {"the inhibitor": "By r²SCAN+rVV10, on Cu(111) the inhibitor stays, and on SiO₂ it is thinned by heat. On Cu(111) the layer's form lasts only if the H that it loses is carried off. On Cu(111) H₂O removes a better-held molecule of the layer in about 10^-1 s (C₂H₃O₂* + H₂O → AcOH + OH*, +0.7 eV). What that leaves can differ from the calculated gap. On Cu(111) the layer may decompose far sooner than calculated, by a scission that wasn't searched. On SiO₂ heat removes a better-held molecule of the layer in about 10^-3 s (C₂H₃O₂* + H* → AcOH, +1.6 eV), but that uses up the acidic H, and so only thins it. What that leaves can differ from the calculated gap. On SiO₂ H₂O removes a better-held molecule of the layer in very roughly 10^-2 s (C₂H₃O₂* + H₂O → AcOH + OH*, +0.1 eV). What that leaves can differ from the calculated gap.", "without the inhibitor": "By r²SCAN+rVV10, on Cu(111) the precursor is taken up by reacting (HfCl₄ → HfCl₃* + Cl*), at about 10^-1 s⁻¹, or at about 10^4 s⁻¹ if that product, which can fall back, is used up at once. On SiO₂ the precursor is taken up by reacting (O–H* + HfCl₄ → O–HfCl₃* + HCl), at about 10^4 s⁻¹. Its calculated uptake is left undecided between the two by all 3 methods."}}}